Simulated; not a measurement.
{"formula": "KAg5S3", "space_group": "P-62c", "property": "point defect", "of": {"defect": "Ag vacancy", "site": ["Ag", "6g", 0.475, 0, 0]}, "method": {"name": "r²SCAN supercell at one k-point, searched from several starting structures in PBEsol, corrected for its size, and set against HSE06's band edges", "program": "VASP 6.6.1, with our DFT code for the band edges and the permittivity, and pydefect 0.10.1 for the correction"}, "notes": ["Aligned by the mean electrostatic potential, HSE06's valence-band top lies 0.45 eV below r²SCAN's, and its conduction-band bottom 0.03 eV below r²SCAN's, whose gap is 0.79 eV with the supercell's settings. Unless it is said below, a deep level stays put while those edges move, so its depth changes by that edge's shift.", "Only the nearest neighbours are listed, so longer bonds may be left out.", "The remaining notes are on the crystal's structure and ground state.", "r²SCAN puts Cu's and Ag's filled d levels too high, so such a compound's gap is typically 0.6 to 1.1 eV too narrow, and can close."], "values": {"host_band_gap_eV": 1.21, "stable_charges": [1, 0, -1], "transition_levels": [{"charges": "+1/0", "above_valence_band_eV": 0.12, "below_conduction_band_eV": 1.09}, {"charges": "0/-1", "above_valence_band_eV": 0.14, "below_conduction_band_eV": 1.06, "kind": "shallow acceptor"}], "formation_energy_with_fermi_level_at_valence_band_top_eV": {"+1": 1.1, "0": 1.22, "-1": 1.36}, "formation_energy_with_fermi_level_in_mid_gap_eV": 0.76, "growth_for_these_energies": {"favours_the_defect": "most", "chemical_potentials_from_elements_at_0_K_eV": {"Ag": -0.23}, "in_equilibrium_with": ["solid KS₃ from the Materials Project"]}, "opposite_growth": {"chemical_potentials_from_elements_at_0_K_eV": {"Ag": 0.0}, "in_equilibrium_with": ["elemental Ag"], "adds_to_formation_energy_eV": 0.23}}, "structure": {"cell": {"a": 13.358, "c": 7.929}, "sites": [["K", "2a", 0, 0, 0], ["K", "4f", "1/3", "2/3", 0.0006], ["Ag", "6g", 0.475, 0, 0], ["Ag", "6h", 0.3085, 0.0036, 0.25], ["Ag", "6h", 0.3574, 0.3579, 0.25], ["Ag", "12i", 0.1541, 0.8208, 0.0004], ["S", "6h", 0.0895, 0.8728, 0.25], ["S", "6h", 0.1167, 0.5397, 0.25], ["S", "6h", 0.449, 0.2239, 0.25]], "relaxed_in": "r²SCAN", "starting_structure": "a measured one from the Crystallography Open Database"}, "ground_state": {"method": "r²SCAN", "program": "our DFT code", "energy_above_hull_meV_per_atom": 0, "magnetic_order": "none"}, "notes_on_the_results": {"notes": ["Charges from +1 to −1 were calculated, in a supercell of 108 atoms whose images lie 13.4 Å apart. There, at one mean-value k-point, away from Γ, VASP relaxed 14 defect structures with PBEsol, and then, with r²SCAN, the best at each charge that the defect held. A relaxation stops, often at its first step in the second functional, once it is predicted to gain under 4 meV more in the first or 8 meV in the second, and that gain is counted. One that runs out of steps may have up to 50 meV left. The size correction (after Kumagai and Oba) uses a static permittivity of 8.8 to 10.4 by axis. Of three sites it is on the one that is lowest at a charge of −1, by 0.11 and 0.13 eV in PBEsol. Its other charges were started only there, and on another site its levels may differ. Of the four sites that Ag has, only three were calculated.", "The level (0/−1) is shallow: no deeper state of its hole was found by a search that began in PBEsol, and a hydrogen-like model with a calculated band mass of 1 free-electron masses binds it by roughly 0.14 eV.", "At a charge of −1, its 2 nearest S (at first 2.40 Å away) move about 0.05 Å outwards. At a charge of +1, one S atom nearby moves 1.3 Å towards the site, and then has 1 S at 2.11 Å and 1 Ag at 2.55 Å, while one other S atom moves 1.3 Å towards the site."], "on_the_method": {"known_error": "This sort of defect wasn't checked systematically, but donors' levels deeper than 0.1 eV were 0.4 eV from measured ones on average, and anion vacancies' 0.6 eV; formation energies were 0.5 eV off for Schottky and Frenkel pairs, nearly all in halides, and a like calculation of neutral oxygen vacancies was 0.8 eV off."}}, "run_times": {"this_property": ["Our DFT code, r²SCAN single point (54 atoms, 12 k-points): 67 s on 4 vCPUs (Intel Xeon).", "Our DFT code, HSE06 single point, 2 runs (54 atoms, 12 k-points): 7.3 to 8.2 min each on 32 vCPUs (Intel Xeon).", "Our DFT code, r²SCAN single point with band energies (54 atoms, 36 k-points, bands at 4 k-points): 53 s on 16 vCPUs (Intel Xeon).", "Our DFT code, r²SCAN DFPT Γ-point phonons, permittivity and Born charges with their ground state (54 atoms, 36 k-points, 96-point k-mesh for the density and further k-points of its own for the field's response): 31 min on 16 vCPUs (Intel Xeon).", "pydefect, finite-size charge corrections, 14 runs: 2 to 4 s each on 4 vCPUs, summing to 42 s.", "Its runs, timed or not, include those on the perfect crystal, and any on an element, but not those behind its hull of competing phases."]}}